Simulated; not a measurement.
{"subject": "A substitution in water: the P–O bond of CC[O:2][PH:1](=O)[O-], attacked in water by OH⁻, with 3 further water molecules", "context": "The etchant is met in TMAH, KOH and ammonia baths. Clusters and etchants are crossed systematically, so this needn't be a workable etch, and one step's rate isn't a film's etch rate.", "cluster_smiles": "CC[O:2][PH:1](=O)[O-]", "etchant_smiles": "[OH-:3]", "numbered_atoms": "1 is the centre, 2 leaves it, and 3 or an atom like it attacks. Protons on N, O, S and halogens are free to move, so the names are of the starting forms.", "total_charge": -2, "method": {"search": "A learned potential (OrbMol-v2), with a correction for the solvent that we fitted to DFT, searched at random for the complexes, intermediates and saddles, with protons passing directly or by way of the other molecules. It kept only paths on which the named etchant breaks the named bond, though a water may bind the centre too, and which leave the cluster's other bonds whole. So an attack by another of the molecules, on another bond or on a capping group may be faster. Most of that search ran on a quicker network that we taught to copy the potential, which then refined the lowest. All structures are closed shells, so no path by way of radicals, or of the solid's own electrons and holes, was searched.", "structures_and_vibrations": "B3LYP-D4 in PySCF, in a C-PCM continuum of water with SMD's radii (but at least 2 Å for metals), then converged the lowest candidates, followed each saddle downhill to both its ends by relaxations in short steps, and gave the vibrations, by differences of its forces. Its basis is def2-SVP on H to F, and def2-TZVP on heavier atoms without the main groups' f functions, with diffuse functions on N, chalcogens and halogens. Every structure, vibration and energy here is from DFT or beyond. ", "energies": "Final energies are single points by PySCF, in the def2-TZVPD basis with density fitting, in SMD's continuum of water at 25 °C, with SMD18's radii for Br and I and at least 2 Å for each metal. Elements past Kr have def2's scalar-relativistic core potentials, and there is no other relativity, no spin–orbit coupling and no counterpoise correction. The second continuum is C-PCM, with 1.2 times the van der Waals radii (1.32 Å for H, and at least 2.4 Å for metals) and no surface tensions. The values in a vacuum are on the same structures. There most ions with two or more negative charges don't bind their last electrons, which only the basis holds in. CCSD(T) is a composite estimate of its basis limit in a vacuum, with ωB97M-V's solvation energy added: Hartree–Fock in quadruple zeta, MP2's correlation extrapolated from triple and quadruple zeta (both by PySCF), and Psi4's DLPNO-CCSD(T) less its local MP2 in triple zeta, with its normal cut-offs, but for a tight one on pairs and looser ones on triples. The bases are jun-cc-pV(n+d)Z for H, B to F and Al to Cl, cc-pwCVnZ for the d block, and aug-cc-pwCVnZ less its highest diffuse shell for the heavier p block, with core potentials from Cu on. The d block's outer cores and the heavier p block's d shells are correlated, and other cores are frozen. On 14 small reactions of ours, the local approximation was 0.014 eV (0.6% of their mean size) from canonical CCSD(T) on average, and at most 0.04 eV (3%), and bound every complex a little too weakly.", "charges_and_bond_orders": "Charges, Wiberg's bond orders (both in intrinsic atomic orbitals) and frontier levels are ωB97M-V's in SMD. Atoms are numbered by their lines in that point's own structure, and angles are in degrees.", "free_energies": "A free energy adds to each method's energy the zero-point and thermal terms of a rigid rotor and harmonic oscillator, with Grimme's free-rotor entropy for soft modes, at 1 mol/L. Each state is the lowest arrangement that was found for it, with no symmetry number or entropy of conformers, so values are for one bond. Changes of conformer and of hydrogen bonds, the moves of protons away from an intermediate's centre or within the reactants' and products' complexes, and a metal's uptake of water are all taken to be fast.", "barriers_and_rates": "The barrier is the largest rise in free energy along the path, from the separate reactants, their complex, or any intermediate that is reached before that rise's top. B3LYP-D4, with estimated thermal terms, judges which minima off the path are so reached. But where such a minimum seemed deep enough to raise the barrier, and its way in lay within about 30 kJ/mol of that top, ωB97M-V at 25 °C settles it for all methods. Every method's barrier is along the path that is lowest by ωB97M-V, which needn't be its own lowest. Rates are Eyring's, with no tunnelling or recrossing. The continuum is that of pure water at 25 °C at every temperature, which is a rough stand-in for a hot or concentrated bath, and its own entropy is counted in the energy. Bringing molecules together costs a gas's entropy here, so a barrier from the separate reactants probably grows too fast with temperature, by roughly 15 kJ/mol in 100 K, and these rates give no reliable activation energy."}, "known_errors": "These calculations missed their check against measurements, in every method. On 31 measured rates of molecules in water, ωB97M-V's barriers are 13 kJ/mol (17%) off on average, which is over a hundredfold in rate. It orders 49 of 53 clearly different pairs of molecules' rates rightly, but its differences are about as far off as the measured ones are large. Against 19 etch rates of Si, Ge and their compounds, each taken as one site's barrier, it's 27 kJ/mol (30%) off, and orders only 16 of 21 clear pairs rightly, so it doesn't predict selectivities. Its 22 activation energies are 30 kJ/mol (51%) too low on average. No molecule tested an oxidation, fluoride's attack on Si, or any bond of Si or Ge but Si–O, and nothing tested HfO₂, ZrO₂, a low-k film or any III–V compound but AlN. For 11 hydrolyses on phosphorus, ωB97M-V's barriers are 12 kJ/mol (12%) off on average. Water's own path also runs in such a bath, so a barrier above water's doesn't mean that this etchant slows the step. In our own tests, three new searches in place of the one, with an earlier and less thorough way of following them up, moved 102 barriers by 4 kJ/mol (6%) on average, 13 of them by over 10, and by at most 26. Converging and vibrating the structures again in a triple-zeta basis on every atom moved 21 smaller cases' barriers by 1.2 kJ/mol (1.4%) on average, and by at most 4. The forces leave out the grid's response. Adding it, on a finer grid, moved 34 structures' free energies by 0.3 kJ/mol on average (0.4% of a typical barrier), and by at most 3.", "separate_reactants": {"about": "The zero of every level is the cluster alone at 1 mol/L, and the etchant together with its waters at 1 mol/L, each in the continuum.", "cluster": {"centre": "P4", "centre's_charge": 1.96, "centre's_neighbours": [{"atoms": "P4–O3", "group": "O(C), which leaves", "length_ang": 1.625, "bond_order": 0.68, "charge": -0.75, "hydrogen_bonds_accepted": 0}, {"atoms": "P4–O5", "group": "O", "length_ang": 1.503, "bond_order": 1.09, "charge": -1.15, "hydrogen_bonds_accepted": 0, "angle_from_the_leaving_atom": 110}, {"atoms": "P4–O6", "group": "O", "length_ang": 1.501, "bond_order": 1.09, "charge": -1.15, "hydrogen_bonds_accepted": 0, "angle_from_the_leaving_atom": 106}, {"atoms": "P4–H12", "group": "H", "length_ang": 1.407, "bond_order": 0.78, "charge": -0.18, "angle_from_the_leaving_atom": 102}], "highest_filled_eV": -10.145, "lowest_empty_eV": 1.295}, "etchant_with_its_waters": {"molecules": "OH⁻ + 3 H₂O", "highest_filled_eV": -9.85}}, "mechanism": "associative: the centre takes a new group, and the bond breaks afterwards", "lowest_path_found": [{"point": "the reactants' complex", "molecules": "C₂H₆PO₃⁻ + OH⁻ + 3 H₂O", "free_energy_at_25_C_kJ_per_mol": {"ωB97M-V": 27.2, "PBE0-D3(BJ)": 27.2, "r²SCAN-D4": 23.3, "LC-ωPBE-D3(BJ)": 32.6, "CCSD(T)": 28.2, "ωB97M-V in C-PCM": 26.3}, "energy_without_thermal_terms_by_ωB97M-V_kJ_per_mol": -39.7, "centre": "P4", "centre's_charge": 1.95, "centre's_neighbours": [{"atoms": "P4–O3", "group": "O(C), which leaves", "length_ang": 1.624, "bond_order": 0.68, "charge": -0.72, "hydrogen_bonds_accepted": 1}, {"atoms": "P4–O5", "group": "O", "length_ang": 1.502, "bond_order": 1.08, "charge": -1.09, "hydrogen_bonds_accepted": 1, "angle_from_the_leaving_atom": 106}, {"atoms": "P4–O6", "group": "O", "length_ang": 1.504, "bond_order": 1.08, "charge": -1.1, "hydrogen_bonds_accepted": 1, "angle_from_the_leaving_atom": 110}, {"atoms": "P4–H16", "group": "H", "length_ang": 1.405, "bond_order": 0.79, "charge": -0.16, "angle_from_the_leaving_atom": 102}]}, {"point": "saddle 1", "what": "Between the two ends of its descents, P4–O7 forms.", "unstable_mode_per_cm": "160i", "that_mode_mostly_changes": ["P4–O7"], "free_energy_at_25_C_kJ_per_mol": {"ωB97M-V": 115.1, "PBE0-D3(BJ)": 120.1, "r²SCAN-D4": 111.6, "LC-ωPBE-D3(BJ)": 122.5, "CCSD(T)": 122.5, "ωB97M-V in C-PCM": 129.1}, "energy_without_thermal_terms_by_ωB97M-V_kJ_per_mol": 49.2, "note": "By ωB97M-V, with the thermal terms, it lies under a neighbouring minimum, and so is no barrier from that side.", "centre": "P4", "centre's_charge": 1.9, "centre's_neighbours": [{"atoms": "P4–O3", "group": "O(C), which leaves", "length_ang": 1.797, "bond_order": 0.49, "charge": -0.73, "hydrogen_bonds_accepted": 1}, {"atoms": "P4–O5", "group": "O", "length_ang": 1.528, "bond_order": 1.0, "charge": -1.11, "hydrogen_bonds_accepted": 1, "angle_from_the_leaving_atom": 98}, {"atoms": "P4–O6", "group": "O", "length_ang": 1.516, "bond_order": 1.04, "charge": -1.17, "hydrogen_bonds_accepted": 0, "angle_from_the_leaving_atom": 94}, {"atoms": "P4–O7", "group": "OH", "length_ang": 2.022, "bond_order": 0.34, "charge": -0.96, "hydrogen_bonds_accepted": 1, "angle_from_the_leaving_atom": 167}, {"atoms": "P4–H16", "group": "H", "length_ang": 1.4, "bond_order": 0.78, "charge": -0.16, "angle_from_the_leaving_atom": 87}]}, {"point": "intermediate 1", "what": "an adduct", "molecules": "C₂H₇PO₄²⁻ + 3 H₂O", "free_energy_at_25_C_kJ_per_mol": {"ωB97M-V": 117.1, "PBE0-D3(BJ)": 121.4, "r²SCAN-D4": 113.6, "LC-ωPBE-D3(BJ)": 125.5, "CCSD(T)": 125.7, "ωB97M-V in C-PCM": 127.8}, "energy_without_thermal_terms_by_ωB97M-V_kJ_per_mol": 43.4, "centre": "P4", "centre's_charge": 1.89, "centre's_neighbours": [{"atoms": "P4–O3", "group": "O(C), which leaves", "length_ang": 1.899, "bond_order": 0.41, "charge": -0.75, "hydrogen_bonds_accepted": 1}, {"atoms": "P4–O5", "group": "O", "length_ang": 1.522, "bond_order": 1.04, "charge": -1.17, "hydrogen_bonds_accepted": 0, "angle_from_the_leaving_atom": 95}, {"atoms": "P4–O6", "group": "O", "length_ang": 1.534, "bond_order": 0.97, "charge": -1.12, "hydrogen_bonds_accepted": 1, "angle_from_the_leaving_atom": 94}, {"atoms": "P4–O7", "group": "OH", "length_ang": 1.859, "bond_order": 0.46, "charge": -0.93, "hydrogen_bonds_accepted": 1, "angle_from_the_leaving_atom": 160}, {"atoms": "P4–H16", "group": "H", "length_ang": 1.399, "bond_order": 0.78, "charge": -0.17, "angle_from_the_leaving_atom": 79}]}, {"point": "saddle 2", "what": "Between the two ends of its descents, P4–O3 breaks and H21 moves from O9 to O3.", "unstable_mode_per_cm": "126i", "that_mode_mostly_changes": ["O3–P4"], "free_energy_at_25_C_kJ_per_mol": {"ωB97M-V": 114.2, "PBE0-D3(BJ)": 118.0, "r²SCAN-D4": 110.4, "LC-ωPBE-D3(BJ)": 121.8, "CCSD(T)": 122.5, "ωB97M-V in C-PCM": 125.4}, "energy_without_thermal_terms_by_ωB97M-V_kJ_per_mol": 49.3, "note": "By ωB97M-V, with the thermal terms, it lies under a neighbouring minimum, and so is no barrier from that side.", "centre": "P4", "centre's_charge": 1.9, "centre's_neighbours": [{"atoms": "P4–O3", "group": "O(C), which leaves", "length_ang": 2.062, "bond_order": 0.3, "charge": -0.77, "hydrogen_bonds_accepted": 1}, {"atoms": "P4–O5", "group": "O", "length_ang": 1.517, "bond_order": 1.04, "charge": -1.17, "hydrogen_bonds_accepted": 0, "angle_from_the_leaving_atom": 89}, {"atoms": "P4–O6", "group": "O", "length_ang": 1.526, "bond_order": 1.0, "charge": -1.11, "hydrogen_bonds_accepted": 1, "angle_from_the_leaving_atom": 92}, {"atoms": "P4–O8", "group": "OH", "length_ang": 1.779, "bond_order": 0.53, "charge": -0.89, "hydrogen_bonds_accepted": 1, "angle_from_the_leaving_atom": 162}, {"atoms": "P4–H16", "group": "H", "length_ang": 1.398, "bond_order": 0.78, "charge": -0.16, "angle_from_the_leaving_atom": 77}], "other_changing_bonds": [{"atoms": "O3–H21", "length_ang": 1.536, "bond_order": 0.2}, {"atoms": "O9–H21", "length_ang": 1.03, "bond_order": 0.66}]}, {"point": "the products' complex", "molecules": "HPO₃²⁻ + C₂H₆O + 3 H₂O", "free_energy_at_25_C_kJ_per_mol": {"ωB97M-V": -21.9, "PBE0-D3(BJ)": -21.7, "r²SCAN-D4": -24.6, "LC-ωPBE-D3(BJ)": -17.2, "CCSD(T)": -20.3, "ωB97M-V in C-PCM": -19.9}, "energy_without_thermal_terms_by_ωB97M-V_kJ_per_mol": -95.3, "centre": "P4", "centre's_charge": 1.94, "centre's_neighbours": [{"atoms": "P4–O3", "group": "OH(C), which leaves", "length_ang": 3.706, "bond_order": 0, "charge": -0.66, "hydrogen_bonds_accepted": 1}, {"atoms": "P4–O5", "group": "O", "length_ang": 1.543, "bond_order": 0.92, "charge": -1.07, "hydrogen_bonds_accepted": 2}, {"atoms": "P4–O6", "group": "O", "length_ang": 1.529, "bond_order": 0.99, "charge": -1.14, "hydrogen_bonds_accepted": 1}, {"atoms": "P4–O7", "group": "O", "length_ang": 1.529, "bond_order": 0.98, "charge": -1.14, "hydrogen_bonds_accepted": 1}, {"atoms": "P4–H16", "group": "H", "length_ang": 1.414, "bond_order": 0.77, "charge": -0.21}]}], "barrier": {"at_25_C_kJ_per_mol": {"ωB97M-V": 117.1, "PBE0-D3(BJ)": 121.4, "r²SCAN-D4": 113.6, "LC-ωPBE-D3(BJ)": 125.5, "CCSD(T)": 125.7, "ωB97M-V in C-PCM": 129.1}, "range_over_the_methods_kJ_per_mol": 15.5, "that_range_as_percent_of_ωB97M-V's_barrier": 13, "by_ωB97M-V_it_runs": "from the separate reactants to intermediate 1", "its_parts_by_ωB97M-V_kJ_per_mol": {"energy_in_a_vacuum": 308.3, "the_continuum": -264.9, "zero_point_energy": 17.0, "thermal_enthalpy": -2.6, "minus_T_times_entropy": 59.2}, "the_same_rise_by_the_structures'_B3LYP-D4_kJ_per_mol": 128.3}, "rates": [{"celsius": 25, "barrier_by_ωB97M-V_kJ_per_mol": 117.1, "log10_of_the_rate_per_second_with_1_mol_per_L_of_etchant": {"ωB97M-V": -7.7, "PBE0-D3(BJ)": -8.5, "r²SCAN-D4": -7.1, "LC-ωPBE-D3(BJ)": -9.2, "CCSD(T)": -9.2, "ωB97M-V in C-PCM": -9.8}, "log10_of_the_dilute_rate_constant_from_the_separate_reactants_by_ωB97M-V_L_per_mol_s": -7.7}, {"celsius": 80, "barrier_by_ωB97M-V_kJ_per_mol": 127.7, "log10_of_the_rate_per_second_with_1_mol_per_L_of_etchant": {"ωB97M-V": -6.0, "PBE0-D3(BJ)": -6.6, "r²SCAN-D4": -5.5, "LC-ωPBE-D3(BJ)": -7.3, "CCSD(T)": -7.3, "ωB97M-V in C-PCM": -7.7}}], "net_reaction": {"about": "That bond's reaction with the neutral reagent, between separate molecules in the continuum with no explicit water, each at 1 mol/L but for water, which is pure. Against eight measured equilibria, ωB97M-V's net reactions are 28 kJ/mol (109%) too favourable for the four in which HF replaces a borate's OH, and 6 (47%) off on average for the rest.", "smiles": "CCO[PH](=O)[O-] + O >> CCO + O=[PH]([O-])O", "free_energy_at_25_C_kJ_per_mol": {"ωB97M-V": -3.5, "PBE0-D3(BJ)": -4.9, "r²SCAN-D4": -3.6, "LC-ωPBE-D3(BJ)": -3.6, "CCSD(T)": -1.5, "ωB97M-V in C-PCM": -5.5}, "energy_without_thermal_terms_by_ωB97M-V_kJ_per_mol": 8.6}, "starts_in_the_search": 8946, "doubts": ["With a charge of -2, the continuum's errors are likely to be much larger than usual."], "series": ["CC[O:2][PH:1](=O)[O-] with each etchant"], "structures_ang": {"the separate cluster": ["C -0.175 1.719 -0.785", "C -0.513 0.439 -0.050", "O 0.705 -0.298 0.190", "P 0.641 -1.819 0.757", "O -0.279 -1.889 1.944", "O 2.067 -2.263 0.904", "H 0.297 1.505 -1.757", "H 0.512 2.343 -0.191", "H -1.095 2.297 -0.967", "H -1.202 -0.186 -0.644", "H -0.997 0.652 0.917", "H 0.039 -2.501 -0.317"], "the reactants' complex": ["C 2.094 0.564 -2.240", "C 1.198 1.278 -1.251", "O 1.202 0.547 0.000", "P 0.672 1.261 1.359", "O 0.780 0.222 2.438", "O -0.655 1.922 1.109", "O -2.180 -1.930 0.417", "O 0.313 -2.191 -0.370", "O -1.477 -1.390 2.910", "O -2.579 0.547 -0.406", "H 2.090 1.108 -3.198", "H 1.740 -0.462 -2.424", "H 3.131 0.519 -1.872", "H 1.554 2.305 -1.065", "H 0.161 1.335 -1.617", "H 1.639 2.260 1.561", "H -2.818 -2.634 0.233", "H -0.658 -2.139 -0.088", "H 0.648 -1.284 -0.244", "H -1.783 -1.637 1.983", "H -0.690 -0.822 2.759", "H -2.475 -0.413 -0.115", "H -1.908 1.034 0.121"], "saddle 1": ["C -2.027 -1.479 -2.048", "C -1.610 -0.766 -0.771", "O -0.199 -0.778 -0.633", "P 0.471 -0.534 1.017", "O -0.148 0.836 1.287", "O 1.908 -0.721 0.572", "O 1.073 -0.701 2.940", "O 0.118 2.723 -0.622", "O 2.652 1.350 3.366", "O 0.919 0.737 -2.514", "H -3.123 -1.461 -2.158", "H -1.587 -0.992 -2.934", "H -1.698 -2.531 -2.036", "H -2.073 -1.264 0.104", "H -1.985 0.276 -0.779", "H -0.300 -1.634 1.413", "H 0.285 -0.568 3.489", "H 0.007 2.042 0.096", "H 0.427 2.184 -1.379", "H 2.437 1.973 2.657", "H 2.032 0.563 3.203", "H 0.543 0.126 -1.815", "H 1.879 0.621 -2.454"], "intermediate 1": ["C -2.144 -1.341 -2.052", "C -1.787 -0.869 -0.648", "O -0.393 -0.940 -0.431", "P 0.308 -0.735 1.321", "O -0.329 -2.002 1.874", "O -0.362 0.625 1.557", "O 1.555 -0.533 2.685", "O 0.903 2.522 0.150", "O 3.010 1.634 1.869", "O 0.901 0.727 -2.018", "H -1.648 -0.720 -2.816", "H -1.831 -2.387 -2.207", "H -3.232 -1.280 -2.217", "H -2.321 -1.491 0.096", "H -2.151 0.170 -0.507", "H 1.481 -0.815 0.564", "H 1.100 -0.363 3.525", "H 0.380 1.876 0.704", "H 0.973 2.043 -0.705", "H 2.384 2.027 1.225", "H 2.512 0.849 2.217", "H 0.394 0.072 -1.437", "H 0.296 0.931 -2.746"], "saddle 2": ["C 0.280 2.811 1.193", "C -0.476 1.555 0.770", "O 0.387 0.517 0.393", "P -0.420 -0.829 -0.946", "O 0.913 -1.554 -0.964", "O -1.523 -1.233 0.028", "O -0.884 -1.956 2.545", "O -1.122 -1.534 -2.420", "O 1.530 -0.511 2.447", "O 0.474 -0.982 -4.549", "H 0.937 2.604 2.054", "H -0.419 3.613 1.484", "H 0.909 3.186 0.368", "H -1.146 1.237 1.599", "H -1.150 1.813 -0.078", "H -0.573 0.393 -1.608", "H -1.139 -1.697 1.618", "H -1.199 -2.498 -2.332", "H -0.008 -1.526 2.651", "H 2.248 -1.070 2.117", "H 1.105 -0.096 1.605", "H 1.377 -1.044 -4.205", "H -0.102 -1.198 -3.769"], "the products' complex": ["C 1.822 -0.771 -0.993", "C 0.568 -1.625 -1.123", "O -0.561 -0.889 -1.596", "P -0.742 2.017 0.696", "O -1.451 0.692 0.348", "O -0.408 2.840 -0.548", "O 0.449 1.824 1.635", "O 0.909 -0.591 2.755", "O -1.672 -1.436 1.917", "O -0.177 1.566 -2.932", "H 1.664 0.053 -0.281", "H 2.661 -1.385 -0.626", "H 2.110 -0.340 -1.965", "H 0.738 -2.444 -1.841", "H 0.324 -2.090 -0.151", "H -1.698 2.766 1.420", "H -0.883 -0.292 -0.863", "H 0.057 -1.038 2.566", "H 0.772 0.306 2.348", "H -1.632 -0.608 1.356", "H -2.348 -1.256 2.586", "H -0.246 0.634 -2.634", "H -0.258 2.067 -2.078"]}, "run_times": ["search by a learned potential (OrbMol-v2) plus a model of solvation, 3 runs (11 to 23 atoms): 100 to 1,435 s each on 16 vCPUs (AMD EPYC).", "convergence of saddles, with the descents to their ends, by B3LYP-D4 in C-PCM water, in PySCF, 3 runs (23 atoms): 372 to 1,194 s each on 8 vCPUs (AMD EPYC, Intel Xeon).", "relaxation of the lowest candidates by B3LYP-D4 in C-PCM water, in PySCF, 4 runs (23 atoms): 77 to 354 s each on 8 vCPUs (AMD EPYC).", "vibrations by B3LYP-D4 in C-PCM water, in PySCF, 5 runs (23 atoms): 446 to 588 s each on 16 vCPUs (AMD EPYC).", "relaxation of the lowest candidates by B3LYP-D4 in C-PCM water, in PySCF, 5 runs (3 to 12 atoms): 17 to 145 s each on 4 vCPUs (AMD EPYC).", "vibrations by B3LYP-D4 in C-PCM water, in PySCF, 5 runs (3 to 12 atoms): 7 to 220 s each on 4 vCPUs (AMD EPYC).", "search by a learned potential (OrbMol-v2) plus a model of solvation, 3 runs (3 to 9 atoms): 10 to 21 s each on 4 vCPUs (AMD EPYC).", "def2-TZVPD single points in PySCF, in four functionals in SMD water, and in ωB97M-V also in C-PCM and a vacuum, 10 runs (3 to 23 atoms): 18 to 684 s each on 4 vCPUs (AMD EPYC, Intel Xeon)."]}